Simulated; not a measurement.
{"formula": "KAgIrF6", "space_group": "P312", "property": "a calculation that gave no result", "of": {"calculation": "magnetocrystalline anisotropy", "settings": {"functional": "r2SCAN", "self-consistent": false}}, "method": {"name": "magnetocrystalline anisotropy, for the crystal as relaxed in r²SCAN", "program": "dft"}, "notes": ["The remaining notes are on the crystal's structure and ground state.", "The magnetic orders were compared without spin–orbit coupling, which is strong on Ir, and can change which is lowest.", "r²SCAN can choose the wrong magnetic order, or give one to a crystal that really has none."], "caution": "The crystal's structure or ground state is in some doubt; see the notes after the results.", "structure": {"cell": {"a": 5.986, "c": 5.115}, "sites": [["K", "1a", 0, 0, 0], ["Ag", "1d", "1/3", "2/3", 0.5], ["Ir", "1f", "2/3", "1/3", 0.5], ["F", "6l", 0.3968, 0.061, 0.7107]], "relaxed_in": "r²SCAN", "starting_structure": "a calculated one from the Alexandria database"}, "ground_state": {"method": "r²SCAN", "program": "dft", "energy_above_hull_meV_per_atom": 24, "magnetic_order": "antiferromagnetic", "kind_of_order_is_decided_in_this_method": false}, "notes_on_the_results": {"notes": ["The anisotropy is not settled, since the spins' response to spin–orbit coupling could not be solved in second variation. Self-consistent runs, which don't need that response, weren't made.", "The remaining notes are on the crystal's structure and ground state.", "The magnetic order is undecided, since the lowest states are too close to rank with confidence.", "Without a U, the gap in r²SCAN of a compound with moments on an open d shell can be several times too narrow.", "Spin–orbit coupling takes the ground state's largest spin moment from 0.51 to 0.28 μB."]}, "run_times": {"this_calculation": ["r²SCAN single point with force-theorem magnetic anisotropy, stopped by an error (18 atoms, 48 k-points, spin-polarised): 76 s on 16 vCPUs (Intel Xeon).", "r²SCAN single point (18 atoms, 48 k-points, spin-polarised): 52 s on 4 vCPUs (Intel Xeon).", "pymatgen, Ewald sums of magnetic dipoles: 1 s on 4 vCPUs (AMD EPYC).", "Together these used 24 vCPU-minutes."]}}